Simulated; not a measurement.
{"material": "amorphous SiO₂/largely crystalline HfO₂ with an oxide layer of 75% Sn and 25% Ag", "family": "dipole layers between amorphous silica and largely crystalline hafnia", "design": {"dopant": "Sn", "codopant": "Ag", "share": 25}, "added_cations_1e14_per_cm2": {"Ag": 1.81, "Sn": 5.44}, "method": "Learned potentials made this structure. NEP89 quenched the two films, and PET-MAD relaxed them, and then, with every mass set to 25 u, melted the middle of the stack at 5000 K, held it at 3200 K for 4.5 ps, cooled it to 1400 K in 9 ps and then to 100 K, and relaxed it. r²SCAN at 500 eV (PAW, Γ point, dipole correction) then relaxed it for up to 12 steps, towards 0.12 eV/Å. Atoms tagged 0 stayed where the potentials put them, and those tagged 2 moved as one body. The undoped stacks' and crystalline oxides' values were calculated beforehand in the DFT code, with the same PAW files. A threshold shift is the vacuum step of a blank, which is the same stack with a layer of HfO₂, less this stack's.", "check_against_measurements": "This method missed its check: for six elements, differences between mean shifts were 0.32 V off, where 0.25 was allowed and predicting no change gives 0.44. That supports a large change's direction, and not its size. The other quantities are unchecked. No measured shift was compared for Ag. No measured shift was compared for Sn.", "limits": "There is no silicon channel, gate metal or fixed charge, and the layer was put at the interface by hand. The potentials have no explicit long-range electrostatics. PET-MAD's energies favour large dipoles more than r²SCAN's do, so it probably exaggerates differences between layers. The slab's free faces can set its gap. The melt's height is fixed by an assumed volume for each oxide, which the added thickness mostly repeats.", "note": "This is one small glass. Its step scatters from glass to glass by 0.6 to 1.2 V, depending on the layer, so only the mean of many is a prediction. A state's shares are as the DFT code divides it among the atoms, and another division would give other shares.", "zero_of_the_shifts": "The blank only adds HfO₂ to HfO₂, which should shift nothing, yet its vacuum step lies 0.26 ± 0.05 V from that of the stack with no layer, for an unknown cause. So the zero of these shifts is unsure by about that much, and those from the blank were mostly more negative than the measured ones. This layer's mean shift is negative from the blank and positive from the stack with no layer, so the calculation doesn't show which way it moves a threshold.", "threshold_shift_of_all_cells_V": {"mean": -0.268, "standard_error": 0.071, "cells": 116, "mean_from_the_stack_with_no_layer": 0.018}, "r2SCAN": {"vacuum_step_hafnia_less_silica_eV": -1.222, "slab_gap_eV": 2.198, "highest_filled_state_shares": {"O": 0.51, "Si": 0.01, "Hf": 0.02, "Sn": 0.01, "Ag": 0.46}, "lowest_empty_state_shares": {"O": 0.51, "Si": 0.02, "Hf": 0.03, "Sn": 0.28, "Ag": 0.17}, "threshold_shift_V": 0.224, "largest_force_left_eV_per_angstrom": 0.307, "dopants": {"Ag": {"effective_coordination_number": 5.13, "oxygen_bond_angstrom": 2.567, "share_of_its_oxygens_on_Si": 0.5, "share_of_its_oxygens_on_Hf": 0.42}, "Sn": {"effective_coordination_number": 4.98, "oxygen_bond_angstrom": 2.02, "share_of_its_oxygens_on_Si": 0.27, "share_of_its_oxygens_on_Hf": 0.55}}, "Si_O_Si_bridges": 42, "oxygens_on_one_Si": 12, "O_O_bonds": 0}, "structure_from_the_learned_potentials": {"cell_angstrom": [10.5, 10.5, 29.0], "elements": "O O Si Si Si Si O Si O O O Si O O O O O O O O Si Si Si Si O O O O O O O Si O O O O O O Si O Si O O O Si Si Si Si O O Si Si Si O O O Si O O O O O O Si Si Si O O O O O O Hf O O O Hf O Hf O O Hf Hf O Hf O O O O Hf O Hf Hf O O O O O O O O O O O O O O O O Hf O O Hf Hf O Hf O O O O Hf Hf Hf O Hf Hf Hf Hf O O O O O O Hf O O O O Hf Hf O O Hf Sn O Sn Ag O Sn Sn O O O Sn O O O O O Sn O Ag O O", "tags": "010000111110011101010010010000100010011011011011111011111011000100110000112111222221222122211122112221212111111212222112121212211211222112112121111111111111111111111", "positions_angstrom": [[1.488, 1.186, 6.84], [3.872, 1.268, 10.128], [5.208, 3.607, 6.184], [2.001, 6.512, 8.405], [0.108, 1.765, 7.534], [2.524, 10.424, 6.614], [8.938, 3.723, 11.489], [9.691, 2.739, 12.541], [4.877, 2.88, 11.864], [3.558, 0.4, 12.633], [8.342, 2.168, 13.247], [10.142, 4.735, 7.834], [2.964, 9.984, 8.133], [9.928, 8.357, 9.317], [4.827, 9.352, 9.837], [9.139, 0.165, 10.307], [0.076, 7.246, 5.04], [4.378, 7.803, 14.265], [6.92, 10.474, 6.052], [5.17, 5.495, 12.627], [5.449, 0.636, 6.386], [6.545, 5.991, 6.325], [4.33, 4.431, 11.631], [3.738, 6.014, 6.049], [5.057, 3.62, 7.8], [6.84, 4.321, 9.975], [7.717, 6.801, 5.57], [5.443, 2.107, 5.707], [2.614, 6.814, 5.216], [1.752, 9.341, 5.682], [1.95, 7.406, 9.778], [5.653, 4.68, 8.863], [9.348, 0.839, 7.025], [1.266, 7.563, 7.409], [7.423, 8.792, 10.621], [9.539, 5.99, 7.014], [3.376, 6.123, 7.634], [0.143, 8.138, 11.653], [8.361, 4.734, 10.383], [9.103, 8.836, 6.155], [5.926, 9.26, 11.038], [1.206, 10.06, 10.327], [10.342, 3.314, 7.054], [5.218, 10.043, 16.154], [2.196, 1.756, 16.585], [9.23, 7.217, 5.969], [4.53, 1.252, 11.671], [5.427, 7.034, 13.314], [4.468, 4.886, 10.039], [9.155, 4.454, 9.034], [0.126, 0.788, 10.412], [4.172, 0.146, 9.011], [0.793, 8.484, 10.222], [0.132, 3.456, 13.644], [9.389, 7.08, 13.497], [0.396, 5.629, 11.848], [9.793, 6.784, 11.988], [7.96, 9.428, 8.249], [0.332, 1.756, 9.129], [0.132, 1.661, 11.766], [6.523, 4.466, 5.758], [3.907, 4.44, 5.621], [3.986, 0.092, 5.866], [8.617, 9.274, 9.675], [1.427, 7.761, 5.792], [8.323, 10.082, 6.823], [5.407, 1.257, 14.132], [2.841, 4.446, 12.219], [5.176, 6.732, 5.858], [1.083, 5.178, 8.445], [6.45, 5.825, 7.976], [5.37, 0.556, 8.006], [7.544, 1.292, 19.705], [0.387, 10.191, 18.468], [7.486, 4.188, 22.137], [2.213, 8.004, 19.854], [6.061, 9.212, 17.672], [9.218, 5.365, 20.29], [7.487, 7.968, 23.516], [0.492, 6.722, 21.935], [3.987, 4.193, 22.147], [5.737, 5.304, 22.421], [3.985, 7.971, 23.522], [9.39, 7.92, 19.7], [5.737, 0.06, 22.429], [0.487, 4.192, 22.147], [9.236, 1.423, 23.909], [9.522, 2.122, 18.671], [2.236, 1.427, 23.916], [3.986, 2.723, 23.54], [5.737, 1.425, 23.907], [0.528, 6.734, 19.703], [7.738, 6.969, 19.924], [7.531, 9.497, 13.604], [2.237, 9.12, 23.953], [2.237, 3.872, 23.96], [7.202, 3.193, 19.104], [0.613, 1.455, 16.478], [9.233, 3.868, 23.958], [0.49, 9.446, 22.137], [3.979, 1.474, 21.954], [6.104, 8.052, 19.516], [2.235, 6.677, 23.9], [7.622, 10.459, 18.2], [7.485, 1.47, 21.951], [7.007, 7.869, 16.535], [1.892, 2.661, 19.713], [5.695, 5.598, 20.29], [8.164, 1.09, 15.848], [4.009, 10.335, 14.563], [1.652, 6.143, 14.902], [3.975, 6.722, 21.936], [9.555, 0.392, 16.956], [0.489, 7.97, 23.521], [5.739, 9.116, 23.948], [2.237, 0.066, 22.434], [7.487, 9.442, 22.13], [2.266, 5.513, 20.327], [6.817, 6.617, 14.213], [3.985, 9.447, 22.137], [2.168, 9.223, 18.112], [0.486, 2.723, 23.541], [3.741, 1.457, 19.728], [9.238, 6.673, 23.889], [0.481, 1.156, 19.841], [9.237, 5.303, 22.421], [2.236, 5.31, 22.425], [4.099, 7.171, 19.802], [5.622, 0.642, 20.068], [5.74, 3.869, 23.959], [2.175, 8.953, 16.059], [2.27, 0.161, 20.317], [5.735, 6.676, 23.887], [0.488, 1.475, 21.954], [7.487, 2.721, 23.537], [4.292, 3.248, 19.037], [9.188, 0.371, 20.437], [9.235, 9.113, 23.946], [8.566, 6.24, 11.007], [9.098, 4.117, 18.436], [9.238, 0.06, 22.43], [3.91, 5.817, 18.296], [7.485, 6.716, 21.933], [2.403, 4.298, 18.629], [7.475, 5.758, 16.229], [5.554, 8.054, 12.057], [0.633, 7.594, 15.846], [3.981, 6.67, 16.119], [2.41, 3.325, 16.887], [5.734, 4.54, 18.553], [7.259, 0.831, 14.176], [0.472, 4.979, 18.44], [4.128, 8.765, 18.378], [9.8, 9.235, 15.718], [8.265, 8.142, 14.77], [5.936, 0.331, 11.587], [7.559, 5.724, 18.33], [2.877, 1.23, 15.247], [2.899, 0.856, 17.862], [5.742, 4.846, 16.557], [1.361, 4.952, 13.372], [0.98, 7.494, 17.802], [6.903, 4.002, 13.31], [9.235, 6.739, 15.961], [8.611, 4.147, 16.572]]}, "structure_after_r2SCAN": {"cell_angstrom": [10.5, 10.5, 29.0], "elements": "O O Si Si Si Si O Si O O O Si O O O O O O O O Si Si Si Si O O O O O O O Si O O O O O O Si O Si O O O Si Si Si Si O O Si Si Si O O O Si O O O O O O Si Si Si O O O O O O Hf O O O Hf O Hf O O Hf Hf O Hf O O O O Hf O Hf Hf O O O O O O O O O O O O O O O O Hf O O Hf Hf O Hf O O O O Hf Hf Hf O Hf Hf Hf Hf O O O O O O Hf O O O O Hf Hf O O Hf Sn O Sn Ag O Sn Sn O O O Sn O O O O O Sn O Ag O O", "tags": "010000111110011101010010010000100010011011011011111011111011000100110000112111222221222122211122112221212111111212222112121212211211222112112121111111111111111111111", "positions_angstrom": [[1.488, 1.186, 6.84], [3.937, 1.226, 10.166], [5.208, 3.607, 6.184], [2.001, 6.512, 8.405], [0.108, 1.765, 7.534], [2.524, 10.424, 6.614], [8.772, 3.524, 11.491], [9.447, 2.451, 12.513], [4.948, 2.689, 11.948], [3.465, 0.154, 12.518], [8.106, 1.771, 13.107], [10.142, 4.735, 7.834], [2.964, 9.984, 8.133], [9.878, 8.209, 9.385], [4.808, 9.3, 9.736], [9.079, 0.028, 10.327], [0.076, 7.246, 5.04], [4.16, 7.63, 14.008], [6.92, 10.474, 6.052], [4.389, 5.327, 12.525], [5.449, 0.636, 6.386], [6.545, 5.991, 6.325], [4.09, 4.076, 11.516], [3.738, 6.014, 6.049], [5.057, 3.62, 7.8], [6.828, 4.402, 9.996], [7.717, 6.801, 5.57], [5.443, 2.107, 5.707], [2.614, 6.814, 5.216], [1.752, 9.341, 5.682], [1.951, 7.364, 9.792], [5.653, 4.68, 8.863], [9.348, 0.839, 7.025], [1.266, 7.563, 7.409], [7.357, 8.596, 10.564], [9.539, 5.99, 7.014], [3.376, 6.123, 7.634], [0.197, 7.998, 11.721], [8.369, 4.674, 10.436], [9.103, 8.836, 6.155], [5.844, 9.032, 10.944], [1.144, 9.962, 10.306], [10.342, 3.314, 7.054], [4.894, 9.316, 16.142], [1.794, 0.674, 16.52], [9.23, 7.217, 5.969], [4.52, 1.051, 11.729], [5.062, 6.754, 12.998], [4.399, 4.645, 9.996], [9.192, 4.466, 9.086], [0.06, 0.677, 10.385], [4.172, 0.146, 9.011], [0.758, 8.382, 10.263], [-0.195, 3.17, 13.668], [9.543, 6.912, 13.644], [0.55, 5.477, 11.919], [9.942, 6.612, 12.107], [7.96, 9.428, 8.249], [0.273, 1.684, 9.135], [0.034, 1.52, 11.75], [6.523, 4.466, 5.758], [3.907, 4.44, 5.621], [3.986, 0.092, 5.866], [8.568, 9.143, 9.674], [1.427, 7.761, 5.792], [8.323, 10.082, 6.823], [5.3, 0.808, 14.158], [2.583, 3.605, 11.917], [5.176, 6.732, 5.858], [1.083, 5.178, 8.445], [6.45, 5.825, 7.976], [5.37, 0.556, 8.006], [7.026, 0.241, 19.634], [-0.094, 9.159, 18.412], [6.963, 3.113, 22.065], [1.72, 6.912, 19.715], [5.551, 8.256, 17.573], [8.695, 4.291, 20.221], [6.964, 6.894, 23.444], [-0.031, 5.647, 21.863], [3.464, 3.118, 22.075], [5.214, 4.229, 22.348], [3.462, 6.896, 23.45], [8.886, 6.836, 19.635], [5.214, -1.015, 22.357], [-0.036, 3.118, 22.074], [8.713, 0.348, 23.837], [9.034, 1.079, 18.608], [1.713, 0.352, 23.844], [3.463, 1.648, 23.468], [5.214, 0.35, 23.834], [0.019, 5.66, 19.599], [7.213, 5.946, 19.884], [7.14, 8.882, 13.586], [1.714, 8.045, 23.881], [1.714, 2.797, 23.887], [6.68, 2.149, 19.003], [0.221, 0.376, 16.412], [8.71, 2.793, 23.886], [-0.034, 8.372, 22.064], [3.456, 0.399, 21.881], [5.597, 7.038, 19.448], [1.712, 5.602, 23.828], [7.138, 9.472, 18.099], [6.962, 0.395, 21.879], [6.459, 6.895, 16.373], [1.417, 1.582, 19.636], [5.196, 4.544, 20.203], [7.902, 0.349, 15.728], [3.981, 9.798, 14.372], [1.448, 5.304, 14.913], [3.452, 5.648, 21.864], [9.068, -0.53, 16.943], [-0.034, 6.895, 23.449], [5.216, 8.041, 23.876], [1.714, -1.009, 22.362], [6.964, 8.368, 22.058], [1.74, 4.434, 20.257], [6.454, 6.131, 13.689], [3.462, 8.372, 22.064], [1.633, 8.14, 17.999], [-0.036, 1.648, 23.469], [3.242, 0.386, 19.654], [8.715, 5.598, 23.816], [-0.012, 0.089, 19.789], [8.714, 4.228, 22.348], [1.713, 4.235, 22.353], [3.616, 6.11, 19.699], [5.121, -0.446, 19.988], [5.217, 2.794, 23.887], [1.571, 7.918, 16.012], [1.768, -0.906, 20.258], [5.212, 5.601, 23.815], [-0.035, 0.4, 21.882], [6.964, 1.646, 23.465], [3.829, 2.178, 18.981], [8.668, -0.672, 20.362], [8.712, 8.038, 23.874], [8.664, 6.102, 11.188], [8.606, 3.062, 18.412], [8.715, -1.015, 22.357], [3.424, 4.729, 18.236], [6.962, 5.641, 21.86], [1.918, 3.222, 18.561], [7.055, 4.801, 16.25], [5.312, 7.725, 11.728], [0.071, 6.624, 15.682], [3.54, 6.116, 15.901], [2.013, 2.24, 16.841], [5.214, 3.507, 18.436], [7.139, 0.299, 13.975], [-0.018, 3.884, 18.381], [3.631, 7.637, 18.158], [9.165, 8.226, 15.91], [7.762, 7.379, 14.683], [5.92, 0.057, 11.654], [7.068, 4.715, 18.282], [2.501, 0.209, 15.168], [2.46, -0.242, 17.796], [5.279, 3.975, 16.439], [1.323, 4.305, 13.24], [0.374, 6.406, 17.681], [6.736, 3.824, 13.283], [8.66, 5.686, 15.536], [8.172, 3.175, 16.548]]}, "run_times": ["melt and quench of 2 cells with the learned potential PET-MAD, 64 runs (165 atoms): 2,189 to 5,012 s each on 4 vCPUs (AMD EPYC, Intel Xeon).", "r²SCAN relaxation, 127 runs (165 atoms): 136 to 1,533 s each on 16 vCPUs (AMD EPYC, Intel Xeon).", "HSE06 single point, 4 runs (165 atoms): 758 to 1,166 s each on 16 vCPUs (Intel Xeon)."]}